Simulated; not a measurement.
{"property": "binding energies and charge levels of a defect pair", "host": "4H-SiC", "formula": "SiC", "space_group": "P6_3mc", "defect": "Mg on a site of Si next to N on a site of C", "symbol": "Mg_Si–N_C", "method": "The defects' values and the gaps are calculated by DFT, and not measured. The main ones are the hybrid HSE06's, with r²SCAN's beside them where those were obtained. The program is the DFT code, a plane-wave PAW code, at 420 eV, with one mean-value k-point in each supercell. In every functional the cell is held at r²SCAN's lattice, and the host's sites and the distances between them are r²SCAN's. At each charge r²SCAN relaxed many starts in the small cell (sites, bonds made or broken, spins and random moves), and the best of those in the main cell. HSE06 then relaxed the best few at the charges that might be stable, with further starts where a carrier might settle on one atom. In the main cell the lowest states' energies add r²SCAN's change from that k-point to a 2×2×2 mesh. Charged cells have Kumagai and Oba's correction (Phys. Rev. B 89, 195205), by our own code, with the static permittivity. Band edges are the perfect crystal's in the same functional, a hybrid's from a coarse mesh plus r²SCAN's change to a fine one, and they aren't shifted to the measured gap. As a check of the size, r²SCAN's lowest structures were relaxed again in the large cell. There is no spin–orbit coupling, dispersion term or vibrational energy. Each run's spin is collinear and fixed. Open shells with no net spin were tried only on dangling bonds in a covalent crystal, or where some moments had turned over by themselves. Holes on separate anions were mostly tried only with parallel spins, so their net spin is undecided.", "known_error": "Against 60 measured levels of pairs, most of them in Si and none a deep one in an oxide, this method's HSE06 missed by 0.09 eV on average and by at most 0.42, so close levels or spins may be in the wrong order, and 14 of the 60 came out metastable or at or beyond a band's edge. Against 18 measured binding energies HSE06 missed by 0.21 eV on average and by at most 0.74, nearly always binding too strongly. Other functionals' values weren't checked against measurements. Levels in wide-gap oxides and nitrides are probably less sure, since they move with the share of exact exchange. The large cell moved about 95% of r²SCAN's levels and bindings by 0.09 eV or less, though it tends to move a layered host's further. Searching 61 defects again, with three times the random moves, found a lower state in HSE06 for 5 of them, by 0.2 to 0.5 eV, and at 7 of 183 stable charges.", "definitions": "The two parts are nearest neighbours of their kinds of site, and an interstitial lies beside its partner or on an atom beside it. A binding energy is the separate parts' energy less the pair's, so it's positive where they attract. At a fixed charge the parts share it in the cheapest way that their counted states allow, which may leave a hole (h⁺) or an electron (e⁻) to the crystal. At a given Fermi level each has its own stable charge, and electrons come and go at that level. A neutral defect is the lowest of its neutral state and its charged ones with their carriers given to the crystal, at the band's edge or self-trapped. Each charge has the lowest sites, shape and spin that were found for it, so a level may join states on unlike sites. Levels are thermodynamic. Stable charges, structures and unlabelled values are HSE06's. A level at or just beyond an edge is of a localised state, and may lie inside the real gap, above all where HSE06's is too narrow. Another functional's values are for the same charges, from its own valence band, and may lie outside its own gap. They're left out where no such state was obtained in it, or its lowest isn't counted. A state isn't counted if a carrier has over 30% of its weight spread on the far half of the atoms, so shallow, hydrogen-like levels are missing, and such a donor or acceptor shows as charged across the gap. Nor is one in which the host breaks down at an extreme charge, by joining its anions with more holes than the parts bring or by further atoms leaving their sites, though most that have a milder charge's shape do count, as do most pairs with v_O at +2. Such states weren't searched in full. A state's energy is its cell's less the perfect cell's, with its electrons exchanged at the valence band's top and no reservoir for its atoms. Its nearest atoms are in Å from its middle. An atom's moment is the spin in its share of the cell, which can be a neighbour's dangling bond's. A small v is a vacancy.", "notes_with_values_in_HSE06_unless_they_name_another_method": [], "band_gap_eV": {"HSE06": 3.14, "r2SCAN": 2.6}, "binding_energies": {"at_fixed_charge": [{"reaction": "Mg_Si(0) + N_C(+1) → Mg_Si–N_C(+1)", "binding_eV": {"HSE06": 1.18, "r2SCAN": 1.16, "r2SCAN_in_the_large_cell": 1.2}}, {"reaction": "Mg_Si(-1) + N_C(+1) → Mg_Si–N_C(0)", "binding_eV": {"HSE06": 1.58, "r2SCAN": 1.56, "r2SCAN_in_the_large_cell": 1.58}}, {"reaction": "Mg_Si(-2) + N_C(+1) → Mg_Si–N_C(-1)", "binding_eV": {"HSE06": 2.04, "r2SCAN": 2.02, "r2SCAN_in_the_large_cell": 1.99}}], "by_fermi_level_in_HSE06": [{"fermi_level": "the valence band's top", "reaction": "Mg_Si(+1) + N_C(+1) + e⁻ → Mg_Si–N_C(+1)", "binding_eV": {"HSE06": 0.86}}, {"fermi_level": "mid-gap", "reaction": "Mg_Si(-2) + N_C(+1) → Mg_Si–N_C(-1)", "binding_eV": {"HSE06": 2.04}}, {"fermi_level": "the conduction band's bottom", "reaction": "Mg_Si(-2) + N_C(+1) → Mg_Si–N_C(-1)", "binding_eV": {"HSE06": 2.04}}], "between_neutral_defects_in_HSE06": {"binding_eV": {"HSE06": 4.03}, "with_their_carriers_in_the_crystal": ["N_C(+1)"]}, "further_apart_in_r2SCAN": {"charge": -1, "about": "Some pairings beyond nearest neighbours, on the nearest pair's kinds of site, each relaxed once at its spin, with no search. A negative energy means that it's bound more strongly.", "pairings": [{"sites_apart_Å": 3.61, "energy_above_the_nearest_pair_eV": {"r2SCAN": 1.24}}]}}, "stable_charges_in_HSE06": [1, 0, -1], "charge_transition_levels": [{"transition": "(+1/0)", "above_valence_band_eV": {"HSE06": 0.29, "r2SCAN": 0.03, "r2SCAN_in_the_large_cell": 0.06}, "below_conduction_band_in_HSE06_eV": 2.85}, {"transition": "(0/-1)", "above_valence_band_eV": {"HSE06": 0.69, "r2SCAN": 0.42, "r2SCAN_in_the_large_cell": 0.43}, "below_conduction_band_in_HSE06_eV": 2.45}], "parts_alone": {"Mg_Si": {"stable_charges_in_HSE06": [1, 0, -1, -2], "charge_transition_levels": [{"transition": "(+1/0)", "above_valence_band_eV": {"HSE06": 0.32, "r2SCAN": 0.02, "r2SCAN_in_the_large_cell": 0.07}, "below_conduction_band_in_HSE06_eV": 2.82}, {"transition": "(0/-1)", "above_valence_band_eV": {"HSE06": 0.69, "r2SCAN": 0.43, "r2SCAN_in_the_large_cell": 0.44}, "below_conduction_band_in_HSE06_eV": 2.45}, {"transition": "(-1/-2)", "above_valence_band_eV": {"HSE06": 1.15, "r2SCAN": 0.88, "r2SCAN_in_the_large_cell": 0.84}, "below_conduction_band_in_HSE06_eV": 1.99}]}, "N_C": {"stable_charges_in_HSE06": [1], "charge_transition_levels": []}}, "states": [{"method": "HSE06, with r²SCAN's change to the finer mesh in its energy", "charge": 3, "stable_for_fermi_levels_eV": null, "net_spin_μB": 0, "structure": "One Mg lies on a 4-fold site of Si, with 1 N at 2.03 Å and 3 C at 2.15 to 2.19 Å. One N lies on a 4-fold site of C, with 3 Si at 1.83 to 1.84 Å and 1 Mg at 2.03 Å. Those two atoms are 2.03 Å apart.", "energy_eV": {"HSE06": -1417.966}, "of_which_Kumagai_Oba_correction_eV": 1.192}, {"method": "HSE06, with r²SCAN's change to the finer mesh in its energy", "charge": 1, "stable_for_fermi_levels_eV": [0.0, 0.29], "net_spin_μB": 2, "structure": "One Mg lies on a 4-fold site of Si, with 1 N at 2.03 Å and 3 C at 2.12 to 2.15 Å. One N lies on a 4-fold site of C, with 3 Si at 1.83 Å and 1 Mg at 2.03 Å. Those two atoms are 2.03 Å apart. Its largest moments, in μB, are 0.45 on C, 0.42 on C, 0.40 on C and 0.11 on Mg.", "energy_eV": {"HSE06": -1419.44}, "of_which_Kumagai_Oba_correction_eV": 0.153, "nearest_atoms": ["Mg 0.84 -0.48 0.31", "N -0.84 0.48 -0.31", "Si -2.23 -0.49 0.37", "Si -0.68 2.17 0.37", "Si -0.69 0.40 -2.13", "C 2.64 0.47 -0.29", "C 0.91 -2.52 -0.29", "C 0.91 -0.52 2.47"]}, {"method": "HSE06, with r²SCAN's change to the finer mesh in its energy", "charge": 0, "stable_for_fermi_levels_eV": [0.29, 0.69], "net_spin_μB": 1, "structure": "One Mg lies on a 4-fold site of Si, with 3 C at 2.06 to 2.18 Å and 1 N at 2.07 Å. One N lies on a 4-fold site of C, with 3 Si at 1.82 to 1.83 Å and 1 Mg at 2.07 Å. Those two atoms are 2.07 Å apart. Its largest moments, in μB, are 0.54 on C.", "energy_eV": {"HSE06": -1419.152}, "of_which_Kumagai_Oba_correction_eV": 0, "nearest_atoms": ["Mg 0.85 -0.47 0.34", "N -0.85 0.47 -0.34", "Si -2.23 -0.49 0.35", "Si -0.70 0.39 -2.15", "Si -0.69 2.16 0.35", "C 2.58 0.45 -0.32", "C 0.87 -0.54 2.41", "C 0.88 -2.55 -0.33"], "next_state_found": {"method": "HSE06, with r²SCAN's change to the finer mesh in its energy", "higher_by_eV": {"HSE06": 0.07}, "net_spin_μB": 1, "structure": "One Mg lies on a 4-fold site of Si, with 1 N at 2.06 Å and 3 C at 2.06 to 2.17 Å. One N lies on a 4-fold site of C, with 3 Si at 1.82 to 1.83 Å and 1 Mg at 2.06 Å. Those two atoms are 2.06 Å apart. Its largest moments, in μB, are 0.50 on C and 0.10 on C."}}, {"method": "HSE06, with r²SCAN's change to the finer mesh in its energy", "charge": -1, "stable_for_fermi_levels_eV": [0.69, 3.14], "net_spin_μB": 0, "structure": "One Mg lies on a 4-fold site of Si, with 3 C at 2.07 to 2.09 Å and 1 N at 2.10 Å. One N lies on a 4-fold site of C, with 3 Si at 1.82 Å and 1 Mg at 2.10 Å. Those two atoms are 2.10 Å apart.", "energy_eV": {"HSE06": -1418.462}, "of_which_Kumagai_Oba_correction_eV": 0.165, "nearest_atoms": ["Mg 0.86 -0.50 0.34", "N -0.86 0.50 -0.34", "Si -2.23 -0.48 0.35", "Si -0.70 2.17 0.35", "Si -0.70 0.41 -2.15", "C 0.86 -2.46 -0.32", "C 2.57 0.49 -0.32", "C 0.86 -0.49 2.43"], "next_state_found": {"method": "HSE06, with r²SCAN's change to the finer mesh in its energy", "higher_by_eV": {"HSE06": 0.11}, "net_spin_μB": 0, "structure": "One N lies on a 4-fold site of C, with 3 Si at 1.82 Å and 1 Mg at 2.09 Å. One Mg lies on a 4-fold site of Si, with 3 C at 2.06 to 2.07 Å and 1 N at 2.09 Å. Those two atoms are 2.09 Å apart."}}], "search": {"charges_tried": [-3, -2, -1, 0, 1, 2, 3], "r2SCAN_relaxations_in_the_small_cell": 366, "r2SCAN_relaxations_in_the_main_cell": 21, "HSE06_relaxations": 9}, "host_crystal": {"lattice": "relaxed in r²SCAN", "primitive_cell_Å": ["3.0775 0.0000 0.0000", "-1.5388 2.6652 0.0000", "0.0000 0.0000 10.0765"], "atoms_Å": ["Si 0.0000 0.0000 10.0762", "Si 0.0000 0.0000 5.0380", "Si 0.0000 1.7768 2.5194", "Si 1.5388 0.8884 7.5577", "C 0.0000 0.0000 1.8885", "C 0.0000 0.0000 6.9268", "C 0.0000 1.7768 4.4143", "C 1.5388 0.8884 9.4526"], "static_permittivity_in_r2SCAN_xx_yy_zz": [9.7, 9.7, 10.4], "supercells": {"small": {"atoms": 96, "nearest_image_Å": 10.7}, "main": {"atoms": 160, "nearest_image_Å": 12.3, "matrix": [[0, 4, 0], [2, -1, -1], [-5, -2, 0]], "k_point": [0.188, 0.145, 0.25]}, "large": {"atoms": 320, "nearest_image_Å": 15.9}}}, "run_times": ["search of many r²SCAN relaxations, four at a time, in the small cell, 11 runs (96 atoms): 537 to 1,430 s each on 16 vCPUs (AMD EPYC).", "r²SCAN relaxation, in the main cell, 23 runs: 28 to 95 s each on 8 vCPUs (AMD EPYC, Intel Xeon).", "HSE06 band edges, in the primitive cell (8 atoms): 8 s on 32 vCPUs (AMD EPYC).", "r²SCAN band edges, in the primitive cell, 2 runs (8 atoms): 6 to 10 s each on 32 vCPUs (AMD EPYC).", "HSE06 relaxation, in the main cell, 10 runs: 5 to 12 s each on one H100.", "r²SCAN single point, in the main cell on 2×2×2 k-points, 22 runs: 31 to 135 s each on 16 vCPUs (AMD EPYC, Intel Xeon).", "r²SCAN single point, in the main cell, 9 runs: 23 to 47 s each on 8 vCPUs (AMD EPYC, Intel Xeon).", "r²SCAN relaxation, in the large cell: 31 s on 32 vCPUs (AMD EPYC).", "r²SCAN relaxation, in the large cell, 3 runs: 4 to 8 s each on one H100."]}